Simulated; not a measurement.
{"material": "amorphous Dy₀.₈Mg₀.₂O₁.₄ on GaN", "family": "amorphous insulators on GaN and silicon carbide", "design": {"channel": "GaN", "host": "Dy", "guest": "Mg", "share": 0.2, "nitrogen": 0}, "what": "one periodic stack of amorphous Dy₀.₈Mg₀.₂O₁.₄ and GaN(0001), with two interfaces", "formula": "Dy36Ga120Mg9H18N120O72", "method": "Quenched from the melt with the learned potential PET-MAD, and partly relaxed in r²SCAN (our DFT code) with the channel's inner planes held. The barriers use this stack's line-up, HSE06 edges for the channel, and dielectric-dependent PBE0 edges for the vibrating glass. The channel is two mirrored halves, whose backs are capped with hydrogen and face each other across a gap.", "check_against_measurements": {"summary": "Barriers for holes were compared with 18 photoemission values from three groups, mostly of simple oxides on GaN. A change of insulator within one group's values was 0.63 eV off, against 1.03 eV for predicting no change, but among the metal oxides alone it was hardly better than predicting no change. Barriers for electrons failed the same check (1.6 eV off, no better than no change), and oxynitrides, the interface's own dipole and the other properties are unchecked.", "properties": {"barrier for holes": {"bar": "missed, with an error in a change of 0.63 eV, where 0.5 was allowed and predicting no change gives 1.03", "least_change_taken_as_resolved": "0.65 eV"}}, "failed": {"barrier for electrons": "an error in a change of 1.63 eV, against a bar of 0.50 and 1.60 for predicting no change"}}, "caveats": ["The learned potential treated Dy as Y. DFT has Dy with its 4f shell in the core, so the edges leave out any 4f levels.", "The hybrid's gaps of these glasses can miss those of real films by about 2 eV either way. Silica's is 9.9 eV against a measured 8.9 (Afanas'ev and Stesmans, 2000), and MgO's barriers on GaN are 2.3 eV for holes and 0.1 for electrons, against a measured 1.2 and 2.8 (Supardan and colleagues, 2019)."], "caution": "Some of these results are doubtful; see the notes after them.", "quench_ps": 13.8, "barriers_ev": {"electrons": 1.209, "holes": 1.058}, "r2scan_gap_at_one_k_point_ev": 2.38, "largest_force_left_ev_angstrom": 0.438, "structure_from_learned_potential": {"lattice_angstrom": [[9.567, 5.524, 0.0], [-9.567, 5.524, 0.0], [0.0, 0.0, 46.502]], "sites_fractional": [["Ga", 0.9989, 0.4968, 0.6038], ["Ga", 0.1639, 0.8355, 0.6029], ["Ga", 0.9955, 0.0069, 0.6047], ["Ga", 0.1715, 0.3408, 0.6032], ["Ga", 0.3345, 0.6765, 0.6029], ["Ga", 0.3306, 0.1628, 0.6065], ["Ga", 0.4976, 0.5008, 0.609], ["Ga", 0.6621, 0.8265, 0.6018], ["Ga", 0.5059, 0.0041, 0.6018], ["Ga", 0.6653, 0.3363, 0.5947], ["Ga", 0.8307, 0.6679, 0.6059], ["Ga", 0.8362, 0.1717, 0.6012], ["N", 0.1617, 0.6671, 0.5896], ["N", 0.3343, 0.0009, 0.59], ["N", 0.1687, 0.1698, 0.5907], ["N", 0.3396, 0.5083, 0.5906], ["N", 0.5018, 0.8369, 0.5881], ["N", 0.495, 0.3332, 0.5916], ["N", 0.6632, 0.6587, 0.5903], ["N", 0.8284, 0.9993, 0.5892], ["N", 0.6692, 0.1718, 0.5875], ["N", 0.834, 0.5038, 0.5895], ["N", 0.9956, 0.8367, 0.591], ["N", 0.0037, 0.3363, 0.5884], ["Ga", 0.1663, 0.6668, 0.5477], ["Ga", 0.3332, 0.0003, 0.5479], ["Ga", 0.1667, 0.1668, 0.5483], ["Ga", 0.3351, 0.5016, 0.5484], ["Ga", 0.5001, 0.8332, 0.5468], ["Ga", 0.4961, 0.3336, 0.5476], ["Ga", 0.6658, 0.6643, 0.5483], ["Ga", 0.833, 0.9993, 0.5474], ["Ga", 0.667, 0.1655, 0.5458], ["Ga", 0.8361, 0.5031, 0.5469], ["Ga", 0.999, 0.8339, 0.5484], ["Ga", 0.0012, 0.3342, 0.5471], ["N", 0.0, 0.5, 0.5338], ["N", 0.1667, 0.8333, 0.5338], ["N", 0.0, 0.0, 0.5338], ["N", 0.1667, 0.3333, 0.5338], ["N", 0.3333, 0.6667, 0.5338], ["N", 0.3333, 0.1667, 0.5338], ["N", 0.5, 0.5, 0.5338], ["N", 0.6667, 0.8333, 0.5338], ["N", 0.5, 0.0, 0.5338], ["N", 0.6667, 0.3333, 0.5338], ["N", 0.8333, 0.6667, 0.5338], ["N", 0.8333, 0.1667, 0.5338], ["Ga", 0.0, 0.5, 0.4917], ["Ga", 0.1667, 0.8333, 0.4917], ["Ga", 0.0, 0.0, 0.4917], ["Ga", 0.1667, 0.3333, 0.4917], ["Ga", 0.3333, 0.6667, 0.4917], ["Ga", 0.3333, 0.1667, 0.4917], ["Ga", 0.5, 0.5, 0.4917], ["Ga", 0.6667, 0.8333, 0.4917], ["Ga", 0.5, 0.0, 0.4917], ["Ga", 0.6667, 0.3333, 0.4917], ["Ga", 0.8333, 0.6667, 0.4917], ["Ga", 0.8333, 0.1667, 0.4917], ["N", 0.1667, 0.6667, 0.4779], ["N", 0.3333, 1.0, 0.4779], ["N", 0.1667, 0.1667, 0.4779], ["N", 0.3333, 0.5, 0.4779], ["N", 0.5, 0.8333, 0.4779], ["N", 0.5, 0.3333, 0.4779], ["N", 0.6667, 0.6667, 0.4779], ["N", 0.8333, 1.0, 0.4779], ["N", 0.6667, 0.1667, 0.4779], ["N", 0.8333, 0.5, 0.4779], ["N", 0.0, 0.8333, 0.4779], ["N", 1.0, 0.3333, 0.4779], ["Ga", 0.1667, 0.6667, 0.4358], ["Ga", 0.3333, 1.0, 0.4358], ["Ga", 0.1667, 0.1667, 0.4358], ["Ga", 0.3333, 0.5, 0.4358], ["Ga", 0.5, 0.8333, 0.4358], ["Ga", 0.5, 0.3333, 0.4358], ["Ga", 0.6667, 0.6667, 0.4358], ["Ga", 0.8333, 1.0, 0.4358], ["Ga", 0.6667, 0.1667, 0.4358], ["Ga", 0.8333, 0.5, 0.4358], ["Ga", 0.0, 0.8333, 0.4358], ["Ga", 1.0, 0.3333, 0.4358], ["N", 0.0, 0.5, 0.422], ["N", 0.1667, 0.8333, 0.422], ["N", 0.0, 0.0, 0.422], ["N", 0.1667, 0.3333, 0.422], ["N", 0.3333, 0.6667, 0.422], ["N", 0.3333, 0.1667, 0.422], ["N", 0.5, 0.5, 0.422], ["N", 0.6667, 0.8333, 0.422], ["N", 0.5, 0.0, 0.422], ["N", 0.6667, 0.3333, 0.422], ["N", 0.8333, 0.6667, 0.422], ["N", 0.8333, 0.1667, 0.422], ["Ga", 0.0, 0.5, 0.38], ["Ga", 0.1667, 0.8333, 0.38], ["Ga", 0.0, 0.0, 0.38], ["Ga", 0.1667, 0.3333, 0.38], ["Ga", 0.3333, 0.6667, 0.38], ["Ga", 0.3333, 0.1667, 0.38], ["Ga", 0.5, 0.5, 0.38], ["Ga", 0.6667, 0.8333, 0.38], ["Ga", 0.5, 0.0, 0.38], ["Ga", 0.6667, 0.3333, 0.38], ["Ga", 0.8333, 0.6667, 0.38], ["Ga", 0.8333, 0.1667, 0.38], ["N", 0.1667, 0.6667, 0.3662], ["N", 0.3333, 1.0, 0.3662], ["N", 0.1667, 0.1667, 0.3662], ["N", 0.3333, 0.5, 0.3662], ["N", 0.5, 0.8333, 0.3662], ["N", 0.5, 0.3333, 0.3662], ["N", 0.6667, 0.6667, 0.3662], ["N", 0.8333, 1.0, 0.3662], ["N", 0.6667, 0.1667, 0.3662], ["N", 0.8333, 0.5, 0.3662], ["N", 0.0, 0.8333, 0.3662], ["N", 1.0, 0.3333, 0.3662], ["H", 0.3333, 1.0, 0.3443], ["H", 0.1667, 0.1667, 0.3443], ["H", 0.3333, 0.5, 0.3443], ["H", 0.5, 0.8333, 0.3443], ["H", 0.6667, 0.6667, 0.3443], ["H", 0.6667, 0.1667, 0.3443], ["H", 0.8333, 0.5, 0.3443], ["H", 0.0, 0.8333, 0.3443], ["H", 1.0, 0.3333, 0.3443], ["Ga", 0.9948, 0.4966, 0.9992], ["Ga", 0.1706, 0.8289, 0.9972], ["Ga", 0.0004, 0.9981, 0.9986], ["Ga", 0.1722, 0.3397, 0.9999], ["Ga", 0.3278, 0.6649, 0.0], ["Ga", 0.3253, 0.161, 0.0007], ["Ga", 0.5025, 0.4935, 0.0012], ["Ga", 0.6644, 0.8319, 0.0081], ["Ga", 0.5061, 0.0051, 0.9977], ["Ga", 0.6653, 0.3302, 0.0003], ["Ga", 0.8353, 0.6703, 0.9995], ["Ga", 0.8358, 0.1719, 0.9997], ["N", 0.1625, 0.6635, 0.0138], ["N", 0.3354, 0.9965, 0.0125], ["N", 0.1612, 0.1663, 0.014], ["N", 0.3394, 0.5045, 0.014], ["N", 0.4975, 0.834, 0.0132], ["N", 0.496, 0.3251, 0.0146], ["N", 0.6669, 0.6659, 0.0146], ["N", 0.8337, 0.0001, 0.0131], ["N", 0.6684, 0.1654, 0.0142], ["N", 0.8295, 0.5009, 0.0137], ["N", 0.0058, 0.8351, 0.0126], ["N", 0.0024, 0.3349, 0.0141], ["Ga", 0.1653, 0.6664, 0.0555], ["Ga", 0.3334, 0.9991, 0.055], ["Ga", 0.1661, 0.167, 0.0557], ["Ga", 0.3339, 0.5005, 0.0558], ["Ga", 0.4974, 0.8337, 0.0564], ["Ga", 0.4996, 0.3316, 0.0561], ["Ga", 0.6669, 0.6646, 0.0569], ["Ga", 0.8361, 0.0025, 0.0563], ["Ga", 0.6667, 0.1664, 0.0558], ["Ga", 0.8331, 0.4999, 0.0555], ["Ga", 0.0017, 0.8338, 0.055], ["Ga", 0.0008, 0.3343, 0.0557], ["N", 0.0, 0.5, 0.0696], ["N", 0.1667, 0.8333, 0.0696], ["N", 0.0, 0.0, 0.0696], ["N", 0.1667, 0.3333, 0.0696], ["N", 0.3333, 0.6667, 0.0696], ["N", 0.3333, 0.1667, 0.0696], ["N", 0.5, 0.5, 0.0696], ["N", 0.6667, 0.8333, 0.0696], ["N", 0.5, 0.0, 0.0696], ["N", 0.6667, 0.3333, 0.0696], ["N", 0.8333, 0.6667, 0.0696], ["N", 0.8333, 0.1667, 0.0696], ["Ga", 0.0, 0.5, 0.1117], ["Ga", 0.1667, 0.8333, 0.1117], ["Ga", 0.0, 0.0, 0.1117], ["Ga", 0.1667, 0.3333, 0.1117], ["Ga", 0.3333, 0.6667, 0.1117], ["Ga", 0.3333, 0.1667, 0.1117], ["Ga", 0.5, 0.5, 0.1117], ["Ga", 0.6667, 0.8333, 0.1117], ["Ga", 0.5, 0.0, 0.1117], ["Ga", 0.6667, 0.3333, 0.1117], ["Ga", 0.8333, 0.6667, 0.1117], ["Ga", 0.8333, 0.1667, 0.1117], ["N", 0.1667, 0.6667, 0.1255], ["N", 0.3333, 1.0, 0.1255], ["N", 0.1667, 0.1667, 0.1255], ["N", 0.3333, 0.5, 0.1255], ["N", 0.5, 0.8333, 0.1255], ["N", 0.5, 0.3333, 0.1255], ["N", 0.6667, 0.6667, 0.1255], ["N", 0.8333, 1.0, 0.1255], ["N", 0.6667, 0.1667, 0.1255], ["N", 0.8333, 0.5, 0.1255], ["N", 0.0, 0.8333, 0.1255], ["N", 1.0, 0.3333, 0.1255], ["Ga", 0.1667, 0.6667, 0.1676], ["Ga", 0.3333, 1.0, 0.1676], ["Ga", 0.1667, 0.1667, 0.1676], ["Ga", 0.3333, 0.5, 0.1676], ["Ga", 0.5, 0.8333, 0.1676], ["Ga", 0.5, 0.3333, 0.1676], ["Ga", 0.6667, 0.6667, 0.1676], ["Ga", 0.8333, 1.0, 0.1676], ["Ga", 0.6667, 0.1667, 0.1676], ["Ga", 0.8333, 0.5, 0.1676], ["Ga", 0.0, 0.8333, 0.1676], ["Ga", 1.0, 0.3333, 0.1676], ["N", 0.0, 0.5, 0.1813], ["N", 0.1667, 0.8333, 0.1813], ["N", 0.0, 0.0, 0.1813], ["N", 0.1667, 0.3333, 0.1813], ["N", 0.3333, 0.6667, 0.1813], ["N", 0.3333, 0.1667, 0.1813], ["N", 0.5, 0.5, 0.1813], ["N", 0.6667, 0.8333, 0.1813], ["N", 0.5, 0.0, 0.1813], ["N", 0.6667, 0.3333, 0.1813], ["N", 0.8333, 0.6667, 0.1813], ["N", 0.8333, 0.1667, 0.1813], ["Ga", 0.0, 0.5, 0.2234], ["Ga", 0.1667, 0.8333, 0.2234], ["Ga", 0.0, 0.0, 0.2234], ["Ga", 0.1667, 0.3333, 0.2234], ["Ga", 0.3333, 0.6667, 0.2234], ["Ga", 0.3333, 0.1667, 0.2234], ["Ga", 0.5, 0.5, 0.2234], ["Ga", 0.6667, 0.8333, 0.2234], ["Ga", 0.5, 0.0, 0.2234], ["Ga", 0.6667, 0.3333, 0.2234], ["Ga", 0.8333, 0.6667, 0.2234], ["Ga", 0.8333, 0.1667, 0.2234], ["N", 0.1667, 0.6667, 0.2372], ["N", 0.3333, 1.0, 0.2372], ["N", 0.1667, 0.1667, 0.2372], ["N", 0.3333, 0.5, 0.2372], ["N", 0.5, 0.8333, 0.2372], ["N", 0.5, 0.3333, 0.2372], ["N", 0.6667, 0.6667, 0.2372], ["N", 0.8333, 1.0, 0.2372], ["N", 0.6667, 0.1667, 0.2372], ["N", 0.8333, 0.5, 0.2372], ["N", 0.0, 0.8333, 0.2372], ["N", 1.0, 0.3333, 0.2372], ["H", 0.3333, 1.0, 0.2591], ["H", 0.1667, 0.1667, 0.2591], ["H", 0.3333, 0.5, 0.2591], ["H", 0.5, 0.8333, 0.2591], ["H", 0.6667, 0.6667, 0.2591], ["H", 0.6667, 0.1667, 0.2591], ["H", 0.8333, 0.5, 0.2591], ["H", 0.0, 0.8333, 0.2591], ["H", 1.0, 0.3333, 0.2591], ["Dy", 0.9529, 0.7072, 0.8724], ["Dy", 0.0327, 0.7515, 0.7927], ["O", 0.5648, 0.7742, 0.923], ["Dy", 0.0069, 0.6611, 0.6684], ["O", 0.9619, 0.0585, 0.7438], ["O", 0.8286, 0.0329, 0.9108], ["O", 0.0376, 0.8302, 0.6996], ["O", 0.8719, 0.8299, 0.7917], ["Mg", 0.4327, 0.7749, 0.7206], ["Mg", 0.2803, 0.6598, 0.7753], ["O", 0.133, 0.9308, 0.7617], ["O", 0.2281, 0.7084, 0.6968], ["O", 0.5921, 0.2775, 0.6892], ["O", 0.4884, 0.4848, 0.6497], ["O", 0.7679, 0.5949, 0.8393], ["O", 0.8369, 0.1858, 0.6402], ["Dy", 0.5983, 0.4609, 0.8739], ["O", 0.1828, 0.3739, 0.642], ["O", 0.0183, 0.6636, 0.7464], ["O", 0.6385, 0.1148, 0.7461], ["Dy", 0.2645, 0.4127, 0.8772], ["O", 0.392, 0.8292, 0.882], ["O", 0.7684, 0.4203, 0.7696], ["Dy", 0.4705, 0.2832, 0.9363], ["Dy", 0.8172, 0.5202, 0.9348], ["O", 0.7784, 0.2883, 0.8175], ["O", 0.8219, 0.1712, 0.695], ["O", 0.9552, 0.1665, 0.834], ["O", 0.3293, 0.0319, 0.7065], ["O", 0.656, 0.3342, 0.9071], ["Dy", 0.7174, 0.0824, 0.8353], ["O", 0.7238, 0.8847, 0.8534], ["Dy", 0.3839, 0.8497, 0.9301], ["O", 0.5427, 0.0248, 0.6403], ["Mg", 0.1921, 0.8415, 0.7288], ["Dy", 0.6746, 0.6764, 0.6752], ["O", 0.4256, 0.41, 0.9059], ["O", 0.2899, 0.1427, 0.9618], ["O", 0.4229, 0.7038, 0.806], ["O", 0.8997, 0.4902, 0.7001], ["O", 0.5373, 0.9418, 0.6964], ["Dy", 0.1553, 0.3035, 0.7391], ["O", 0.4759, 0.1568, 0.7843], ["O", 0.7282, 0.6277, 0.7225], ["O", 0.3153, 0.6712, 0.9604], ["O", 0.3604, 0.048, 0.9117], ["Dy", 0.4462, 0.0673, 0.8675], ["O", 0.1258, 0.6171, 0.8007], ["Dy", 0.7462, 0.0061, 0.7314], ["O", 0.4696, 0.5263, 0.8477], ["Dy", 0.0045, 0.3946, 0.8132], ["O", 0.8262, 0.6923, 0.9607], ["O", 0.3273, 0.1452, 0.6462], ["O", 0.4796, 0.9634, 0.8284], ["Mg", 0.5961, 0.8764, 0.8853], ["Dy", 0.1563, 0.9691, 0.9328], ["O", 0.8272, 0.6533, 0.646], ["O", 0.239, 0.536, 0.9079], ["Dy", 0.3444, 0.4596, 0.8061], ["Dy", 0.0255, 0.1916, 0.9385], ["Dy", 0.524, 0.5737, 0.7438], ["O", 0.9731, 0.4938, 0.9605], ["O", 0.7868, 0.8864, 0.6966], ["Dy", 0.2927, 0.7302, 0.8399], ["Mg", 0.7826, 0.2522, 0.7713], ["O", 0.9887, 0.9941, 0.9581], ["O", 0.4689, 0.6267, 0.7], ["O", 0.5337, 0.0108, 0.9578], ["O", 0.6502, 0.798, 0.6407], ["O", 0.9883, 0.0383, 0.6438], ["O", 0.1705, 0.1911, 0.6943], ["O", 0.1174, 0.2101, 0.8958], ["O", 0.124, 0.7975, 0.8394], ["Dy", 0.3611, 0.9052, 0.6664], ["O", 0.9932, 0.8964, 0.897], ["Dy", 0.4004, 0.5518, 0.9383], ["Mg", 0.5352, 0.1113, 0.7129], ["O", 0.1893, 0.8248, 0.9568], ["Dy", 0.7007, 0.985, 0.6633], ["Dy", 0.3147, 0.1428, 0.759], ["O", 0.9845, 0.2977, 0.7716], ["Dy", 0.5106, 0.9585, 0.7807], ["O", 0.5161, 0.4761, 0.9625], ["Dy", 0.6966, 0.1648, 0.9286], ["Dy", 0.1288, 0.006, 0.6706], ["Dy", 0.9643, 0.0731, 0.7906], ["Dy", 0.6249, 0.3613, 0.8054], ["O", 0.2068, 0.2333, 0.7847], ["O", 0.1588, 0.8471, 0.6431], ["O", 0.6403, 0.0804, 0.8821], ["Dy", 0.7885, 0.8163, 0.9282], ["O", 0.1968, 0.4755, 0.8385], ["Mg", 0.8187, 0.522, 0.7349], ["O", 0.0047, 0.6096, 0.9058], ["O", 0.5132, 0.2697, 0.8477], ["O", 0.5809, 0.8031, 0.7489], ["Mg", 0.1205, 0.5724, 0.9334], ["Dy", 0.023, 0.2319, 0.6704], ["Dy", 0.9463, 0.0421, 0.8732], ["O", 0.8498, 0.1856, 0.9604], ["O", 0.5546, 0.5202, 0.7896], ["Dy", 0.2946, 0.5541, 0.6708], ["O", 0.1239, 0.4154, 0.7029], ["O", 0.1933, 0.3659, 0.9609], ["Dy", 0.786, 0.3205, 0.6707], ["O", 0.2972, 0.5095, 0.7597], ["O", 0.9714, 0.4813, 0.6428], ["O", 0.3875, 0.3374, 0.7312], ["O", 0.6607, 0.3151, 0.961], ["O", 0.7406, 0.0332, 0.7898], ["Dy", 0.4102, 0.2972, 0.6832], ["Mg", 0.0752, 0.5473, 0.7208], ["Dy", 0.9158, 0.8404, 0.7342], ["O", 0.3359, 0.8229, 0.7519], ["O", 0.3343, 0.7177, 0.6412], ["O", 0.7566, 0.6369, 0.9021], ["Dy", 0.6689, 0.7113, 0.8197]]}, "structure_after_r2scan": {"lattice_angstrom": [[9.567, 5.524, 0.0], [-9.567, 5.524, 0.0], [0.0, 0.0, 46.502]], "sites_fractional": [["Ga", 0.9957, 0.4921, 0.6043], ["Ga", 0.1634, 0.8307, 0.6038], ["Ga", 0.9955, 0.0019, 0.6054], ["Ga", 0.169, 0.3356, 0.6037], ["Ga", 0.3331, 0.6702, 0.6032], ["Ga", 0.3283, 0.159, 0.607], ["Ga", 0.4965, 0.4958, 0.6095], ["Ga", 0.6612, 0.822, 0.6027], ["Ga", 0.5042, 0.9992, 0.6027], ["Ga", 0.6648, 0.3334, 0.5954], ["Ga", 0.8299, 0.6644, 0.6062], ["Ga", 0.8351, 0.1671, 0.6023], ["N", 0.1607, 0.6626, 0.5901], ["N", 0.3333, 0.9972, 0.5906], ["N", 0.1669, 0.1657, 0.5908], ["N", 0.3379, 0.5028, 0.5909], ["N", 0.5008, 0.8324, 0.5886], ["N", 0.4938, 0.3294, 0.5919], ["N", 0.6622, 0.655, 0.5906], ["N", 0.8281, 0.9953, 0.5898], ["N", 0.6681, 0.1681, 0.5885], ["N", 0.833, 0.5011, 0.5895], ["N", 0.996, 0.8331, 0.5913], ["N", 0.0014, 0.3319, 0.5889], ["Ga", 0.166, 0.6663, 0.548], ["Ga", 0.333, 0.9999, 0.5483], ["Ga", 0.1664, 0.1664, 0.5486], ["Ga", 0.3347, 0.5008, 0.5486], ["Ga", 0.5001, 0.8329, 0.5473], ["Ga", 0.496, 0.3333, 0.548], ["Ga", 0.6657, 0.664, 0.5485], ["Ga", 0.833, 0.9989, 0.5479], ["Ga", 0.6669, 0.165, 0.5464], ["Ga", 0.8357, 0.5029, 0.5471], ["Ga", 0.9991, 0.8336, 0.5487], ["Ga", 0.0009, 0.3337, 0.5475], ["N", 0.0, 0.5, 0.5338], ["N", 0.1667, 0.8333, 0.5338], ["N", 0.0, 0.0, 0.5338], ["N", 0.1667, 0.3333, 0.5338], ["N", 0.3333, 0.6667, 0.5338], ["N", 0.3333, 0.1667, 0.5338], ["N", 0.5, 0.5, 0.5338], ["N", 0.6667, 0.8333, 0.5338], ["N", 0.5, 0.0, 0.5338], ["N", 0.6667, 0.3333, 0.5338], ["N", 0.8333, 0.6667, 0.5338], ["N", 0.8333, 0.1667, 0.5338], ["Ga", 0.0, 0.5, 0.4917], ["Ga", 0.1667, 0.8333, 0.4917], ["Ga", 0.0, 0.0, 0.4917], ["Ga", 0.1667, 0.3333, 0.4917], ["Ga", 0.3333, 0.6667, 0.4917], ["Ga", 0.3333, 0.1667, 0.4917], ["Ga", 0.5, 0.5, 0.4917], ["Ga", 0.6667, 0.8333, 0.4917], ["Ga", 0.5, 0.0, 0.4917], ["Ga", 0.6667, 0.3333, 0.4917], ["Ga", 0.8333, 0.6667, 0.4917], ["Ga", 0.8333, 0.1667, 0.4917], ["N", 0.1667, 0.6667, 0.4779], ["N", 0.3333, 1.0, 0.4779], ["N", 0.1667, 0.1667, 0.4779], ["N", 0.3333, 0.5, 0.4779], ["N", 0.5, 0.8333, 0.4779], ["N", 0.5, 0.3333, 0.4779], ["N", 0.6667, 0.6667, 0.4779], ["N", 0.8333, 1.0, 0.4779], ["N", 0.6667, 0.1667, 0.4779], ["N", 0.8333, 0.5, 0.4779], ["N", 0.0, 0.8333, 0.4779], ["N", 1.0, 0.3333, 0.4779], ["Ga", 0.1667, 0.6667, 0.4358], ["Ga", 0.3333, 1.0, 0.4358], ["Ga", 0.1667, 0.1667, 0.4358], ["Ga", 0.3333, 0.5, 0.4358], ["Ga", 0.5, 0.8333, 0.4358], ["Ga", 0.5, 0.3333, 0.4358], ["Ga", 0.6667, 0.6667, 0.4358], ["Ga", 0.8333, 1.0, 0.4358], ["Ga", 0.6667, 0.1667, 0.4358], ["Ga", 0.8333, 0.5, 0.4358], ["Ga", 0.0, 0.8333, 0.4358], ["Ga", 1.0, 0.3333, 0.4358], ["N", 0.0, 0.5, 0.422], ["N", 0.1667, 0.8333, 0.422], ["N", 0.0, 0.0, 0.422], ["N", 0.1667, 0.3333, 0.422], ["N", 0.3333, 0.6667, 0.422], ["N", 0.3333, 0.1667, 0.422], ["N", 0.5, 0.5, 0.422], ["N", 0.6667, 0.8333, 0.422], ["N", 0.5, 0.0, 0.422], ["N", 0.6667, 0.3333, 0.422], ["N", 0.8333, 0.6667, 0.422], ["N", 0.8333, 0.1667, 0.422], ["Ga", 0.0, 0.5, 0.38], ["Ga", 0.1667, 0.8333, 0.38], ["Ga", 0.0, 0.0, 0.38], ["Ga", 0.1667, 0.3333, 0.38], ["Ga", 0.3333, 0.6667, 0.38], ["Ga", 0.3333, 0.1667, 0.38], ["Ga", 0.5, 0.5, 0.38], ["Ga", 0.6667, 0.8333, 0.38], ["Ga", 0.5, 0.0, 0.38], ["Ga", 0.6667, 0.3333, 0.38], ["Ga", 0.8333, 0.6667, 0.38], ["Ga", 0.8333, 0.1667, 0.38], ["N", 0.1667, 0.6667, 0.3662], ["N", 0.3333, 1.0, 0.3662], ["N", 0.1667, 0.1667, 0.3662], ["N", 0.3333, 0.5, 0.3662], ["N", 0.5, 0.8333, 0.3662], ["N", 0.5, 0.3333, 0.3662], ["N", 0.6667, 0.6667, 0.3662], ["N", 0.8333, 1.0, 0.3662], ["N", 0.6667, 0.1667, 0.3662], ["N", 0.8333, 0.5, 0.3662], ["N", 0.0, 0.8333, 0.3662], ["N", 1.0, 0.3333, 0.3662], ["H", 0.3333, 1.0, 0.3443], ["H", 0.1667, 0.1667, 0.3443], ["H", 0.3333, 0.5, 0.3443], ["H", 0.5, 0.8333, 0.3443], ["H", 0.6667, 0.6667, 0.3443], ["H", 0.6667, 0.1667, 0.3443], ["H", 0.8333, 0.5, 0.3443], ["H", 0.0, 0.8333, 0.3443], ["H", 1.0, 0.3333, 0.3443], ["Ga", 0.0004, 0.4964, 0.9979], ["Ga", 0.1697, 0.8341, 0.9956], ["Ga", 0.9994, 0.0017, 0.9974], ["Ga", 0.1753, 0.339, 0.0008], ["Ga", 0.3268, 0.6668, 0.9975], ["Ga", 0.3284, 0.1632, 0.0005], ["Ga", 0.5023, 0.4965, 0.0003], ["Ga", 0.665, 0.8332, 0.0076], ["Ga", 0.5061, 0.0066, 0.9973], ["Ga", 0.6682, 0.3322, 0.0005], ["Ga", 0.8382, 0.6688, 0.0002], ["Ga", 0.8361, 0.1718, 0.9987], ["N", 0.1643, 0.6675, 0.0124], ["N", 0.336, 0.9977, 0.0124], ["N", 0.1633, 0.1654, 0.014], ["N", 0.3413, 0.5098, 0.0138], ["N", 0.4968, 0.8341, 0.0122], ["N", 0.4988, 0.3295, 0.0143], ["N", 0.6693, 0.6673, 0.0141], ["N", 0.8336, 0.0014, 0.0132], ["N", 0.6691, 0.1661, 0.0139], ["N", 0.8356, 0.5007, 0.0136], ["N", 0.0058, 0.8385, 0.0122], ["N", 0.0038, 0.3343, 0.0138], ["Ga", 0.1657, 0.6669, 0.0546], ["Ga", 0.3333, 0.999, 0.0546], ["Ga", 0.166, 0.1664, 0.0556], ["Ga", 0.3343, 0.5018, 0.0555], ["Ga", 0.4967, 0.8333, 0.0557], ["Ga", 0.4997, 0.3321, 0.0558], ["Ga", 0.6671, 0.6647, 0.0566], ["Ga", 0.8362, 0.0029, 0.056], ["Ga", 0.6668, 0.1662, 0.0555], ["Ga", 0.8342, 0.4998, 0.0554], ["Ga", 0.0023, 0.835, 0.0546], ["Ga", 0.0006, 0.3341, 0.0554], ["N", 0.0, 0.5, 0.0696], ["N", 0.1667, 0.8333, 0.0696], ["N", 0.0, 0.0, 0.0696], ["N", 0.1667, 0.3333, 0.0696], ["N", 0.3333, 0.6667, 0.0696], ["N", 0.3333, 0.1667, 0.0696], ["N", 0.5, 0.5, 0.0696], ["N", 0.6667, 0.8333, 0.0696], ["N", 0.5, 0.0, 0.0696], ["N", 0.6667, 0.3333, 0.0696], ["N", 0.8333, 0.6667, 0.0696], ["N", 0.8333, 0.1667, 0.0696], ["Ga", 0.0, 0.5, 0.1117], ["Ga", 0.1667, 0.8333, 0.1117], ["Ga", 0.0, 0.0, 0.1117], ["Ga", 0.1667, 0.3333, 0.1117], ["Ga", 0.3333, 0.6667, 0.1117], ["Ga", 0.3333, 0.1667, 0.1117], ["Ga", 0.5, 0.5, 0.1117], ["Ga", 0.6667, 0.8333, 0.1117], ["Ga", 0.5, 0.0, 0.1117], ["Ga", 0.6667, 0.3333, 0.1117], ["Ga", 0.8333, 0.6667, 0.1117], ["Ga", 0.8333, 0.1667, 0.1117], ["N", 0.1667, 0.6667, 0.1255], ["N", 0.3333, 1.0, 0.1255], ["N", 0.1667, 0.1667, 0.1255], ["N", 0.3333, 0.5, 0.1255], ["N", 0.5, 0.8333, 0.1255], ["N", 0.5, 0.3333, 0.1255], ["N", 0.6667, 0.6667, 0.1255], ["N", 0.8333, 1.0, 0.1255], ["N", 0.6667, 0.1667, 0.1255], ["N", 0.8333, 0.5, 0.1255], ["N", 0.0, 0.8333, 0.1255], ["N", 1.0, 0.3333, 0.1255], ["Ga", 0.1667, 0.6667, 0.1676], ["Ga", 0.3333, 1.0, 0.1676], ["Ga", 0.1667, 0.1667, 0.1676], ["Ga", 0.3333, 0.5, 0.1676], ["Ga", 0.5, 0.8333, 0.1676], ["Ga", 0.5, 0.3333, 0.1676], ["Ga", 0.6667, 0.6667, 0.1676], ["Ga", 0.8333, 1.0, 0.1676], ["Ga", 0.6667, 0.1667, 0.1676], ["Ga", 0.8333, 0.5, 0.1676], ["Ga", 0.0, 0.8333, 0.1676], ["Ga", 1.0, 0.3333, 0.1676], ["N", 0.0, 0.5, 0.1813], ["N", 0.1667, 0.8333, 0.1813], ["N", 0.0, 0.0, 0.1813], ["N", 0.1667, 0.3333, 0.1813], ["N", 0.3333, 0.6667, 0.1813], ["N", 0.3333, 0.1667, 0.1813], ["N", 0.5, 0.5, 0.1813], ["N", 0.6667, 0.8333, 0.1813], ["N", 0.5, 0.0, 0.1813], ["N", 0.6667, 0.3333, 0.1813], ["N", 0.8333, 0.6667, 0.1813], ["N", 0.8333, 0.1667, 0.1813], ["Ga", 0.0, 0.5, 0.2234], ["Ga", 0.1667, 0.8333, 0.2234], ["Ga", 0.0, 0.0, 0.2234], ["Ga", 0.1667, 0.3333, 0.2234], ["Ga", 0.3333, 0.6667, 0.2234], ["Ga", 0.3333, 0.1667, 0.2234], ["Ga", 0.5, 0.5, 0.2234], ["Ga", 0.6667, 0.8333, 0.2234], ["Ga", 0.5, 0.0, 0.2234], ["Ga", 0.6667, 0.3333, 0.2234], ["Ga", 0.8333, 0.6667, 0.2234], ["Ga", 0.8333, 0.1667, 0.2234], ["N", 0.1667, 0.6667, 0.2372], ["N", 0.3333, 1.0, 0.2372], ["N", 0.1667, 0.1667, 0.2372], ["N", 0.3333, 0.5, 0.2372], ["N", 0.5, 0.8333, 0.2372], ["N", 0.5, 0.3333, 0.2372], ["N", 0.6667, 0.6667, 0.2372], ["N", 0.8333, 1.0, 0.2372], ["N", 0.6667, 0.1667, 0.2372], ["N", 0.8333, 0.5, 0.2372], ["N", 0.0, 0.8333, 0.2372], ["N", 1.0, 0.3333, 0.2372], ["H", 0.3333, 1.0, 0.2591], ["H", 0.1667, 0.1667, 0.2591], ["H", 0.3333, 0.5, 0.2591], ["H", 0.5, 0.8333, 0.2591], ["H", 0.6667, 0.6667, 0.2591], ["H", 0.6667, 0.1667, 0.2591], ["H", 0.8333, 0.5, 0.2591], ["H", 0.0, 0.8333, 0.2591], ["H", 1.0, 0.3333, 0.2591], ["Dy", 0.9603, 0.7079, 0.8739], ["Dy", 0.0416, 0.7611, 0.7976], ["O", 0.5874, 0.7619, 0.9239], ["Dy", 0.9998, 0.6485, 0.6692], ["O", 0.9523, 0.0508, 0.7464], ["O", 0.8532, 0.1164, 0.9027], ["O", 0.0311, 0.811, 0.7024], ["O", 0.8781, 0.8261, 0.7947], ["Mg", 0.4261, 0.754, 0.7238], ["Mg", 0.2234, 0.6323, 0.7751], ["O", 0.126, 0.9143, 0.7617], ["O", 0.2288, 0.6902, 0.697], ["O", 0.5861, 0.2562, 0.6905], ["O", 0.4854, 0.4773, 0.6504], ["O", 0.7829, 0.5971, 0.8408], ["O", 0.8353, 0.1738, 0.6415], ["Dy", 0.6074, 0.4539, 0.8742], ["O", 0.1758, 0.3611, 0.6426], ["O", 0.0442, 0.633, 0.7513], ["O", 0.6238, 0.0873, 0.75], ["Dy", 0.2618, 0.3724, 0.877], ["O", 0.3528, 0.7385, 0.8889], ["O", 0.749, 0.3884, 0.7704], ["Dy", 0.4845, 0.2963, 0.9371], ["Dy", 0.8329, 0.5068, 0.9342], ["O", 0.7594, 0.2674, 0.8226], ["O", 0.8201, 0.1579, 0.6966], ["O", 0.9533, 0.1589, 0.8376], ["O", 0.322, 0.0106, 0.7045], ["O", 0.6636, 0.3269, 0.9066], ["Dy", 0.6996, 0.0633, 0.8435], ["O", 0.7166, 0.8694, 0.8575], ["Dy", 0.372, 0.871, 0.9284], ["O", 0.5387, 0.0092, 0.6413], ["Mg", 0.1886, 0.824, 0.7303], ["Dy", 0.6749, 0.6681, 0.6768], ["O", 0.4381, 0.4164, 0.9048], ["O", 0.3082, 0.1519, 0.9616], ["O", 0.3892, 0.6855, 0.8047], ["O", 0.9004, 0.4809, 0.7018], ["O", 0.5351, 0.9244, 0.6985], ["Dy", 0.1529, 0.2883, 0.741], ["O", 0.4587, 0.1377, 0.7903], ["O", 0.7332, 0.6172, 0.7257], ["O", 0.3139, 0.6757, 0.9569], ["O", 0.335, 0.0324, 0.9066], ["Dy", 0.3937, 0.0416, 0.8614], ["O", 0.0981, 0.601, 0.8095], ["Dy", 0.7385, 0.994, 0.7325], ["O", 0.4802, 0.5249, 0.847], ["Dy", 0.9884, 0.3742, 0.8197], ["O", 0.8373, 0.6745, 0.9611], ["O", 0.3222, 0.1413, 0.6466], ["O", 0.4705, 0.9312, 0.8329], ["Mg", 0.5601, 0.8252, 0.8865], ["Dy", 0.1543, 0.0003, 0.931], ["O", 0.8259, 0.6482, 0.6463], ["O", 0.1872, 0.4433, 0.9109], ["Dy", 0.3423, 0.4631, 0.8064], ["Dy", 0.0372, 0.2352, 0.9355], ["Dy", 0.5244, 0.5578, 0.7454], ["O", 0.9942, 0.4862, 0.9587], ["O", 0.7873, 0.8762, 0.698], ["Dy", 0.2792, 0.7034, 0.8432], ["Mg", 0.7661, 0.223, 0.7768], ["O", 0.9817, 0.0038, 0.9573], ["O", 0.472, 0.6129, 0.7013], ["O", 0.5297, 0.0142, 0.9574], ["O", 0.6525, 0.79, 0.6417], ["O", 0.9914, 0.0252, 0.6448], ["O", 0.1685, 0.1742, 0.6963], ["O", 0.137, 0.1687, 0.8996], ["O", 0.1572, 0.8338, 0.8425], ["Dy", 0.3582, 0.8841, 0.6679], ["O", 0.9756, 0.8804, 0.8991], ["Dy", 0.3983, 0.5519, 0.9359], ["Mg", 0.5245, 0.0903, 0.7159], ["O", 0.185, 0.8431, 0.9555], ["Dy", 0.697, 0.9745, 0.6646], ["Dy", 0.3076, 0.1284, 0.7632], ["O", 0.9735, 0.279, 0.778], ["Dy", 0.5032, 0.9121, 0.785], ["O", 0.5186, 0.4866, 0.9615], ["Dy", 0.6929, 0.1532, 0.9256], ["Dy", 0.1304, 0.9907, 0.6727], ["Dy", 0.9559, 0.0694, 0.7942], ["Dy", 0.6116, 0.3426, 0.8068], ["O", 0.2033, 0.224, 0.7861], ["O", 0.1579, 0.8339, 0.6442], ["O", 0.5701, 0.017, 0.8878], ["Dy", 0.7928, 0.7898, 0.9303], ["O", 0.1969, 0.4571, 0.8407], ["Mg", 0.8298, 0.5113, 0.7389], ["O", 0.0139, 0.5958, 0.9022], ["O", 0.4948, 0.2557, 0.8497], ["O", 0.5826, 0.7889, 0.7514], ["Mg", 0.135, 0.5707, 0.9292], ["Dy", 0.022, 0.2143, 0.6716], ["Dy", 0.9425, 0.0356, 0.8754], ["O", 0.8447, 0.1781, 0.9597], ["O", 0.5552, 0.5158, 0.7908], ["Dy", 0.2975, 0.5384, 0.6716], ["O", 0.123, 0.3962, 0.7026], ["O", 0.2109, 0.3639, 0.9628], ["Dy", 0.7853, 0.3075, 0.6732], ["O", 0.2828, 0.5023, 0.7586], ["O", 0.9565, 0.4687, 0.6429], ["O", 0.383, 0.3212, 0.7334], ["O", 0.6693, 0.324, 0.9613], ["O", 0.73, 0.0148, 0.7972], ["Dy", 0.4078, 0.2826, 0.6848], ["Mg", 0.0802, 0.5295, 0.7202], ["Dy", 0.9106, 0.8365, 0.7361], ["O", 0.332, 0.8106, 0.7535], ["O", 0.3332, 0.7007, 0.6419], ["O", 0.7671, 0.6194, 0.903], ["Dy", 0.6775, 0.7015, 0.8224]]}, "definitions": "The barrier for holes is the channel's valence edge less the insulator's, and that for electrons is the insulator's conduction edge less the channel's. By our own rule, the glass's valence edge passes over one filled level for every 20 anions, which in oxides usually puts it 0.2 to 0.7 eV under the highest, and with nitrogen can put it further. Its conduction edge passes over up to as many empty levels that are spread over fewer than ten atoms.", "notes_on_the_results": {"known_limit": "Against 12 measured cases on GaN and SiC, ten of this method's conduction edges were within about 0.8 eV, as often high as low. MgO's was about 3 eV too low, and that of an oxide of Al and Ti 1.5 eV too high. So a change in the barrier for electrons between insulators was no better than predicting none. Where our DFT code holds a lanthanide's 4f shell in the core, it uses pslibrary's PAW files with an added f projector. That projector was set by agreement with VASP, so a repeat in VASP isn't wholly independent. "}, "run_times": ["r²SCAN and HSE06 on the channel's crystal in our DFT code (4 atoms): 11 s on 16 vCPUs (Intel Xeon).", "melt, quench and vibrations of the glass with PET-MAD, 6 runs (96 atoms): 2,315 to 2,962 s each on 4 vCPUs (AMD EPYC).", "r²SCAN relaxation of the glass in our DFT code, 6 runs (96 atoms): 80 to 726 s each on 16 vCPUs (AMD EPYC, Intel Xeon).", "levels of the glass in our DFT code, once with HSE06 and twice with dielectric-dependent PBE0, 6 runs (96 atoms): 178 to 301 s each on 16 vCPUs (AMD EPYC, Intel Xeon).", "melt and quench of the insulator on the channel with PET-MAD, 10 runs (285 atoms): 971 to 2,263 s each on 16 vCPUs (AMD EPYC, Intel Xeon).", "r²SCAN relaxation of the stack in our DFT code, 10 runs (375 atoms): 327 to 1,827 s each on 16 vCPUs (AMD EPYC, Intel Xeon)."]}